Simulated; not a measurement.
{"formula": "BaS3", "space_group": "P-42_1m", "property": "point defect", "of": {"defect": "S vacancy", "site": ["S", "4e", 0.1797, 0.6797, 0.4775]}, "method": {"name": "HSE06 supercell at one k-point, with the atoms held where r²SCAN+rVV10 left them after a search in PBEsol, and corrected for its size", "program": "VASP 6.6.1, with our DFT code for the band gap and the permittivities, and pydefect 0.10.1 for the correction", "known_error": "Seven anion vacancies' levels were 0.5 eV from measured ones on average."}, "notes": ["The remaining notes are on the crystal's structure and ground state.", "The gap in r²SCAN+rVV10 is typically 20 to 30% too narrow, by our tests."], "caution": "Some of these results are doubtful; see the notes after them.", "structure": {"cell": {"a": 6.874, "c": 4.16}, "sites": [["Ba", "2a", 0, 0, 0], ["S", "2c", 0, 0.5, 0.2069], ["S", "4e", 0.1797, 0.6797, 0.4775]], "relaxed_in": "r²SCAN+rVV10", "starting_structure": "a calculated one from the Materials Project"}, "values": {"host_band_gap_eV": 2.47, "stable_charges": [1, 0], "further_charges_may_be_stable": true, "transition_levels": [{"charges": "+1/0", "above_valence_band_eV": 0.16, "below_conduction_band_eV": 2.32}]}, "ground_state": {"method": "r²SCAN+rVV10", "program": "our DFT code", "energy_above_hull_meV_per_atom": 0, "magnetic_order": "none"}, "notes_on_the_results": {"notes": ["Charges from +2 to −2 were calculated, in a supercell of 48 atoms whose images lie 9.7 Å apart. There, at one mean-value k-point, away from Γ, VASP relaxed nine defect structures with PBEsol, and then, with r²SCAN+rVV10, the best at each charge that the defect held. A relaxation stops, often at its first step in the second functional, once it is predicted to gain under 4 meV more in the first or 8 meV in the second, and that gain is counted. One that runs out of steps may have up to 50 meV left. The size correction (after Kumagai and Oba) uses a static permittivity of 10.1 to 11.8 by axis. Of two sites it is on the one that is lowest at a charge of 0, by 0.03 eV in PBEsol. Its other charges were started only there, and on another site its levels may differ.", "VASP then ran HSE06 on three of the defect's structures and on the perfect cell, with the atoms held. Those are the states that were stable in r²SCAN or might become so, and the hybrid hasn't tested any other charge. The valence-band top is the perfect cell's highest level, moved by r²SCAN's step from its k-point to the true top, and the gap of 2.5 eV is HSE06's by our DFT code.", "As the Fermi level rises through the gap, the defect's charge seems to go from +1 to 0. (+1/0) lies 0.16 eV above the valence-band top and 2.32 eV below the conduction-band bottom. No negative state was found to be stable in the gap.", "Counting from the valence-band top, the study from r²SCAN+rVV10's energies, in the same gap, has no level in the gap.", "At a charge of 0, its nearest S (at first 2.08 Å away) moves about 0.1 Å inwards. At a charge of +1, with one unpaired electron and 71% of the atoms' spin on two S, its nearest S (at first 2.08 Å away) moves about 0.05 Å inwards.", "At a charge of +1, HSE06 leaves a force of 0.8 eV/Å, net of any in the perfect cell, on an atom, so that state might gain up to some tenths of an eV by relaxing.", "The study in r²SCAN has these doubts, which the hybrid hasn't tested. A separate search, for the crystal's doping limits, found this defect lower, with a formation energy at the valence-band top of 0.34 eV at a charge of +1, 2.77 eV at −1, 4.77 eV at −2, 7.02 eV at −3 and 10.20 eV at −4, though perhaps on another site. So a stable charge or a level may be missing or wrong here.", "HSE06 often makes so wide a gap too narrow, by a few tenths of an eV or, in the widest, by over 2 eV, so levels may lie further from one edge or both than is given, and one just inside the true gap may be missed.", "The remaining notes are on the crystal's structure and ground state.", "Learned potentials relaxed some other structures of this formula and put them higher, and DFT didn't calculate them, so one may still be lower."]}, "run_times": {"this_property": ["Our DFT code, r²SCAN single point, 2 runs (8 atoms): 5 s (48 k-points) and 9 s (192 k-points) on 4 vCPUs (AMD EPYC).", "Our DFT code, r²SCAN single point with band energies, 4 runs (8 atoms): from 6 s (48 k-points, bands at 5 k-points) to 11 s (48 k-points, bands at 54 k-points) on 4 vCPUs (AMD EPYC), summing to 32 s.", "Our DFT code, HSE06 single point with band energies (8 atoms, 54 k-points, bands at 1 k-point): 25 s on 16 vCPUs (AMD EPYC).", "Our DFT code, r²SCAN DFPT Γ-point phonons, permittivity and Born charges with their ground state (8 atoms, 72 k-points, further k-points of its own for the field's response): 16 s on 16 vCPUs (AMD EPYC).", "pydefect, finite-size charge corrections, 12 runs: 2 to 3 s each on 4 vCPUs, summing to 25 s.", "Its runs, timed or not, include those on the perfect crystal, and the semilocal search for the defect's structures."]}}